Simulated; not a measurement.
{"formula": "Zr5Sn", "space_group": "Cmmm", "property": "relaxed structure and formation energy", "method": {"name": "r²SCAN", "program": "dft", "known_error": "On alloys and other crystals with few anions or none in our tests, it missed measured formation enthalpies by 0.05 eV per atom and volumes by 1.5% on average. Its competing phases and elements may have used any of our builds. Put on one zero, their energies agreed within 0.13 meV per atom in nine of ten, but about one magnetic run in fifty ended in another state."}, "notes": ["A learned potential took the relaxation's first steps, and DFT finished it. No distortion of lower symmetry was looked for, except any that an order of spins or orbitals brings, so the crystal may be unstable against one.", "The values with spin–orbit coupling rest on a further run, with no atom moved. All the others leave it out.", "The hull is built from a list of measured and predicted phases of these elements, in the same method. Most of those were relaxed by a learned potential and then loosely by DFT, which in a few left the potential's cell as it was.", "In our tests the cohesive energies of 22 transition metals missed by 0.4 eV per atom on average, and a compound carries its elements' errors in proportion.", "The states at the Fermi level are averaged over about 0.1 eV.", "A label such as Zr1 counts that element's sites, in the structure's order.", "The formation energy is relative to ω-Zr (lower in r²SCAN than its usual form) and grey Sn.", "r²SCAN puts grey tin, the reference for Sn, about 0.1 eV per atom too far below white tin, the metal (against the real difference in Mehl et al., arXiv:2010.07168). So a metal's formation energy can be about 0.1 eV too high for each Sn atom, as our fit to measured intermetallics also finds, with a wide scatter. That changes its energy above the hull only where elemental Sn is a competing phase."], "caution": "Some of these results are doubtful; see the notes after them.", "values": {"formation_energy_eV_per_atom": -0.248, "energy_above_hull_meV_per_atom": 33, "cohesive_energy_eV_per_atom": 5.53, "band_gap_eV": 0.0, "states_at_fermi_level_per_eV_per_atom": 0.86, "unenhanced_sommerfeld_coefficient_mJ_per_K2_per_mol_of_atoms": 2.02, "density_g_per_cm3": 7.0, "volume_Å3_per_atom": 22.74, "magnetic_order": "none", "formation_energy_with_spin_orbit_eV_per_atom": -0.248, "band_gap_with_spin_orbit_eV": 0.0, "states_at_fermi_level_with_spin_orbit_per_eV_per_atom": 0.86, "dimensions_of_bonding": 3, "is_polar": false, "nearest_neighbours_Å": {"Zr–Sn": 3.09, "Zr–Zr": 3.09}, "neighbours": {"Zr1": "4 Sn at 3.09 Å and 8 Zr at 3.24 Å [cuboctahedron]", "Zr2": "10 Zr (4 at 3.09, 2 at 3.20 and 4 at 3.24 Å) and 2 Sn at 3.22 Å [cuboctahedron]", "Zr3": "10 Zr (4 at 3.09, 4 at 3.20 and 2 at 3.24 Å) and 2 Sn at 3.25 Å [cuboctahedron]", "Sn": "12 Zr (4 at 3.09, 4 at 3.22 and 4 at 3.25 Å) [cuboctahedron]"}, "lowest_mixture_of_other_formulas": [{"formula": "Zr", "share_of_atoms": 0.556}, {"formula": "Zr5Sn3", "space_group": "P6_3/mcm", "share_of_atoms": 0.444, "formation_energy_eV_per_atom": -0.633, "structure_is_from": "the Materials Project"}], "energy_above_that_mixture_meV_per_atom": 33}, "structure": {"cell": {"a": 4.399, "b": 14.253, "c": 4.352}, "sites": [["Zr", "2a", 0, 0, 0], ["Zr", "4i", 0, 0.3334, 0], ["Zr", "4j", 0, 0.1683, 0.5], ["Sn", "2c", 0.5, 0, 0.5]], "relaxed_in": "r²SCAN", "before_relaxation": {"source": "a calculated one from the Alexandria database", "space_group": "Cmmm", "cell": {"a": 4.399, "b": 14.159, "c": 4.38}, "sites": [["Zr", "2a", 0, 0, 0], ["Zr", "4i", 0, 0.3329, 0], ["Zr", "4j", 0, 0.1674, 0.5], ["Sn", "2c", 0.5, 0, 0.5]]}}, "notes_on_the_results": {"notes": ["Learned potentials relaxed some other structures of this formula and put them higher, and DFT didn't calculate them, so one may still be lower. The nearest is in space group P-62m, and is estimated to lie about 55 meV per atom higher.", "The relaxed crystal is itself among the listed phases, one from Alexandria.", "No lower state came from starting with parallel or opposed spins."]}, "run_times": {"relaxation_and_ground_state": ["The learned potential PET-MAD, first guess at the structure, which DFT may not use (6 atoms): 14 s on 4 vCPUs (AMD EPYC).", "r²SCAN single point, 12 runs (6 atoms): from 7 s to 66 s (both of those: 240 k-points, spin-polarised, light settings) on 4 vCPUs, summing to 3.1 min.", "r²SCAN single point, 4 runs (6 atoms): from 5 s (672 k-points) to 8 s (240 k-points, spin-polarised, light settings) on 16 vCPUs (AMD EPYC), summing to 27 s.", "r²SCAN relaxation, 2 runs (6 atoms): 13 s (270 k-points, 6 steps) and 31 s (672 k-points, 4 steps) on 4 vCPUs.", "r²SCAN single point with band energies (6 atoms, 336 k-points, bands at 286 k-points): 15 s on 4 vCPUs (Intel Xeon 6975P-C).", "r²SCAN single point with density of states (6 atoms, 189 k-points, 1,512-point k-mesh for the density of states): 7 s on 4 vCPUs (AMD EPYC 9R45).", "r²SCAN+SOC single point with density of states (6 atoms, 189 k-points, 1,512-point k-mesh for the density of states): 45 s on 4 vCPUs (Intel Xeon Platinum 8488C).", "Together these used 28 vCPU-minutes."]}}